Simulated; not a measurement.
{"formula": "KLiPbCl4", "space_group": "P2_1/m", "property": "relaxed structure and formation energy", "method": {"name": "r²SCAN+rVV10", "program": "dft"}, "notes": ["A learned potential took the relaxation's first steps, and DFT finished it. No distortion of lower symmetry was looked for, except any that an order of spins or orbitals brings, so the crystal may be unstable against one.", "The values with spin–orbit coupling rest on a further run, with no atom moved. All the others leave it out. In our tests on four compounds of Pb, formation energies lay 0.12 eV per atom below measured enthalpies on average without the coupling, and 0.03 below with it.", "The hull is built from a list of measured and predicted phases of these elements, in the same method. Most of those were relaxed by a learned potential and then loosely by DFT, which in a few left the potential's cell as it was.", "Without spin–orbit coupling, which lowers free atoms of Tl, Pb, Bi and Po, the cohesive energy is too high.", "A label such as Cl1 counts that element's sites, in the structure's order.", "The formation energy is relative to bcc K, bcc Li, fcc Pb and Cl₂ molecules.", "Our list of phases has no other structure of this formula, so none was compared.", "Without spin–orbit coupling, the gap in r²SCAN+rVV10 of a halide of Tl or Pb is typically about 10% too narrow.", "With spin–orbit coupling a gap in r²SCAN+rVV10 is usually too narrow, so it needn't be nearer the real one than the gap without."], "structure": {"cell": {"a": 6.677, "b": 6.757, "c": 8.473, "beta": 108.54}, "sites": [["K", "2e", 0.2399, 0.25, 0.435], ["Li", "2e", 0.7253, 0.25, 0.807], ["Pb", "2e", 0.272, 0.25, 0.9415], ["Cl", "2e", 0.93, 0.25, 0.6377], ["Cl", "2e", 0.9281, 0.25, 0.0822], ["Cl", "4f", 0.5139, 0.4957, 0.2368]], "relaxed_in": "r²SCAN+rVV10", "before_relaxation": {"source": "a calculated one from the Alexandria database", "space_group": "P2_1/m", "cell": {"a": 6.902, "b": 7.114, "c": 8.622, "beta": 107.95}, "sites": [["K", "2e", 0.2413, 0.25, 0.4385], ["Li", "2e", 0.7396, 0.25, 0.8155], ["Pb", "2e", 0.281, 0.25, 0.9498], ["Cl", "2e", 0.9493, 0.25, 0.6505], ["Cl", "2e", 0.9523, 0.25, 0.0842], ["Cl", "4f", 0.496, 0.5013, 0.2282]]}}, "values": {"formation_energy_eV_per_atom": -1.856, "energy_above_hull_meV_per_atom": 44, "cohesive_energy_eV_per_atom": 3.41, "band_gap_eV": 4.29, "gap_is_direct": false, "least_direct_gap_eV": 4.4, "density_g_per_cm3": 3.62, "volume_Å3_per_atom": 25.89, "magnetic_order": "none", "formation_energy_with_spin_orbit_eV_per_atom": -1.81, "band_gap_with_spin_orbit_eV": 3.7, "least_direct_gap_with_spin_orbit_eV": 3.76, "dimensions_of_bonding": 3, "is_polar": false, "nearest_neighbours_Å": {"Li–Cl": 2.27, "Pb–Cl": 2.85, "K–Cl": 3.05}, "neighbours": {"K": "8 Cl at 3.05 to 3.55 Å", "Li": "4 Cl (1 at 2.27 and 3 at 2.29 Å) [LiCl₄ tetrahedron, angles 97 to 115°]", "Pb": "6 Cl at 2.85 to 3.01 Å [PbCl₆ trigonal prism]", "Cl1": "1 Li at 2.27 Å, 1 Pb at 2.85 Å and 3 K (1 at 3.08 and 2 at 3.55 Å)", "Cl2": "1 Li at 2.29 Å, 1 Pb at 2.90 Å and 1 K at 3.05 Å", "Cl3": "1 Li at 2.29 Å, 2 Pb at 2.94 and 3.01 Å and 2 K at 3.24 and 3.30 Å"}, "shortest_distances_of_other_pairs_Å": {"Li–Pb": 3.46, "K–Li": 3.73}, "lowest_mixture_of_other_formulas": [{"formula": "KPb2Cl5", "space_group": "P2_1/c", "share_of_atoms": 0.457, "formation_energy_eV_per_atom": -1.688, "structure_is_from": "the Materials Project"}, {"formula": "LiCl", "space_group": "Fm-3m", "share_of_atoms": 0.286, "formation_energy_eV_per_atom": -2.126, "structure_is_from": "the Materials Project"}, {"formula": "K3PbCl5", "space_group": "Pnma", "share_of_atoms": 0.257, "formation_energy_eV_per_atom": -2.026, "structure_is_by_analogy": true}], "energy_above_that_mixture_meV_per_atom": 44}, "notes_on_the_results": {"notes": ["Through its 4 Cl, Li shares edges with 2 Pb, and corners with 2 Pb. Through its 6 Cl, Pb shares edges with 2 Li and 2 Pb, and corners with 2 Li. That count leaves out K.", "No moments survive from a start with parallel spins.", "The band gap is indirect, from a point near k = (0.01, 0.35, 0.49) to a point near k = (0.5, 0.34, 0). The least direct gap lies at a point near k = (0.5, 0.32, 0). Here k is in the reciprocal axes of the conventional cell."], "on_the_method": {"known_error": "On compounds with a large volume per atom in our tests, it missed measured formation enthalpies by 0.06 eV per atom and volumes by 1.7% on average. Its competing phases and elements may have used any of our builds. Put on one zero, their energies agreed within 0.13 meV per atom in nine of ten, but about one magnetic run in fifty ended in another state."}}, "run_times": {"relaxation_and_ground_state": ["The learned potential PET-MAD, first guess at the structure, which DFT may not use (14 atoms): 9 s on 4 vCPUs (Intel Xeon).", "r²SCAN+rVV10 single point, 2 runs (14 atoms): 10 s (3×3×3 k-mesh) and 18 s (24 k-points, spin-polarised) on 4 vCPUs (Intel Xeon).", "r²SCAN+rVV10 single point (14 atoms, 120 k-points): 8 s on 16 vCPUs (Intel Xeon).", "r²SCAN+rVV10 relaxation (14 atoms, 24 k-points, 7 steps): 8 s on 16 vCPUs (Intel Xeon).", "r²SCAN+rVV10 single point with band energies, 2 runs (14 atoms, 24 k-points): 12 s (bands at 48 k-points) and 28 s (bands at 86 k-points) on 16 vCPUs (Intel Xeon).", "r²SCAN+rVV10 single point with band energies (14 atoms, 24 k-points, bands at 17 k-points): 29 s on 4 vCPUs (Intel Xeon).", "r²SCAN+rVV10+SOC single point with band energies, 2 runs (14 atoms, 3×3×3 k-mesh): 16 s (with a search for the band edges over many further k-points) and 21 s (bands at 17 k-points) on 16 vCPUs (Intel Xeon).", "Together these used 29 vCPU-minutes."]}}